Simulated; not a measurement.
{"fragment": "CH2NH2", "formula": "CH4N", "face": "Ir(111)", "about": "Part of a network of reactions for the thermal atomic layer deposition of Ir on itself. The slab was cut from the crystal at rev-vdW-DF2's lattice (a = 3.859 Å), and is 11.1 Å thick, with its lowest 67% of atoms held. In rev-vdW-DF2's tests of this slab with Cl, CO and an adatom, a finer k-mesh than the energies' moved an energy of adsorption by up to 0.02 eV (1.0%), a wider cell (where the site was the same) by 0.05 eV (2.3%), and more held layers by 0.06 eV (2.9%), where the percentages are of those energies' mean size.", "method": "Plane-wave PAW DFT. rev-vdW-DF2 made the structures and vibrations, from starts that learned potentials proposed, and r²SCAN+rVV10, optB88-vdW and RPBE are single points on those structures. optB88-vdW is close kin to rev-vdW-DF2, so their agreement shows little, and RPBE has no dispersion, so it binds large fragments too weakly. A star marks what is adsorbed. Each fragment is alone in its cell on a clean face, where a film that grows is crowded and rough. Energies are electronic, with no zero-point energy unless they say so. The slab is Ir96, with its lowest 64 atoms held, in a cell of 1.03 nm² by 27.5 Å, with a dipole correction. Its k-mesh is 2×2 shifted for structures and 3×3 shifted for energies, which are extrapolated from a Gaussian smearing of 0.2 eV. Each energy had a search for lower electronic states. rev-vdW-DF2's also tested for a magnet, and the other methods have spin only where it found one. Free molecules and solids were relaxed in rev-vdW-DF2 too, in cells and meshes of their own, and each method has one cutoff for them and the slab. Atoms count as bonded within 1.22 times the sum of their covalent radii plus 0.1 Å, and hollows of different stacking aren't told apart. Wavenumbers are with the slab held still, so by the reduced mass the stretch of a bond to one of its atoms is too low, by up to about half where that atom is much the lighter.", "search": "The learned potential PET-MAD relaxed 40 starts, which were made by docking it at random sites. It then tried 16 changes to the lowest. Another learned potential relaxed 96 more starts. DFT relaxed 2 of the proposed structures.", "known_errors": ["Against 9 binding energies of H, O and small molecules on Ru, Rh and Ir, derived from measurements, the mean absolute error was 0.33 eV (29% of the mean size) in rev-vdW-DF2, 0.49 (43%) in r²SCAN+rVV10, 0.33 (29%) in optB88-vdW and 0.29 (25%) in RPBE. In rev-vdW-DF2, all of them were too strong. RPBE's error is mostly that of NH₃ and two alkanes, which it binds too weakly or not at all. In rev-vdW-DF2, 7 differences between them of over 0.2 eV (0.61 on average) were 25% off, and 100% had the right sign. So rev-vdW-DF2 missed our pass mark (0.2 eV and 25%, with differences under 50% off and 85% right in sign). Trends between faces are barely tested. No measured case had a halogen, a precursor or a large ligand, or was on Mo or a compound.", "A random 75 early fragments were searched again, about three times as hard and from another seed. In rev-vdW-DF2 that found a state over 0.1 eV lower (3% of a mean formation energy) in 6 of them, by at most 0.8 eV. The larger ones among them had had about 50 to 65 starts on PET-MAD, where later ones have 112."], "formation_energy_eV": {"reaction": "CH4(g) + NH3(g) → CH2NH2* + 1.5 H2(g)", "rev-vdW-DF2": -0.16, "r²SCAN+rVV10": -0.22, "optB88-vdW": -0.13, "RPBE": 0.82, "range": "1.04 eV, 313% of their mean size (0.09 eV without RPBE)", "signs": "differ, but only by RPBE's"}, "in_rev-vdW-DF2": {"bonded": "C to 1 Ir; N to 1 Ir", "bonds_to_the_slab_Å": {"C1–Ir(s)": [2.11], "N4–Ir(s)": [2.13]}, "own_bonds_Å": {"C1–H2": 1.1, "C1–H3": 1.1, "C1–N4": 1.5, "N4–H5": 1.02, "N4–H6": 1.03}, "bader_charge_e": 0.06, "bader_charges_e": {"C1": 0.15, "H2": 0.04, "H3": 0.04, "N4": -0.95, "H5": 0.39, "H6": 0.39}, "work_function_eV": {"clean": 5.75, "with_it": 4.72}, "d_band_centre_of_the_bonded_atoms_when_clean_eV": -2.13, "largest_move_of_a_slab_atom_Å": 0.12, "wavenumbers_cm-1": "140 140 217 429 554 637 696 890 1018 1039 1130 1259 1402 1547 2967 3036 3334 3415", "poses_and_their_eV_above_it_on_the_structures_mesh": [["C to 1 Ir; N to 1 Ir", 0.0], ["C to 1 Ir; N to 1 Ir", 0.83]], "structure_Å": "C1 0.00 0.00 2.13; H2 -0.60 -0.77 2.64; H3 0.96 0.14 2.64; N4 -0.75 1.30 2.13; H5 -1.67 1.22 2.57; H6 -0.23 2.05 2.58; Ir(s) 0.31 -0.56 0.12; Ir(s) -1.05 1.79 0.07"}, "run_times": ["a search for a fragment's poses with the learned potential PET-MAD (102 atoms): 200 s on 16 vCPUs (AMD EPYC).", "relaxations with a learned potential, and not DFT (102 atoms): 9 s on one shared H100.", "rev-vdW-DF2 relaxation of a slab, 3 runs (96 to 102 atoms): 58 to 319 s each on 16 vCPUs (AMD EPYC).", "rev-vdW-DF2 single point on a slab, with a search for lower electronic states, 3 runs (96 to 102 atoms): 30 to 703 s each on 16 vCPUs (AMD EPYC).", "r²SCAN+rVV10 single point on a slab, with a search for lower electronic states, 2 runs (96 to 102 atoms): 206 to 408 s each on 16 vCPUs (AMD EPYC).", "optB88-vdW single point on a slab, with a search for lower electronic states, 2 runs (96 to 102 atoms): 52 to 83 s each on 16 vCPUs (AMD EPYC).", "RPBE single point on a slab, with a search for lower electronic states, 2 runs (96 to 102 atoms): 39 to 82 s each on 16 vCPUs (AMD EPYC).", "rev-vdW-DF2 force constants of an adsorbate by finite differences in the DFT code (102 atoms): 1,139 s on 16 vCPUs (AMD EPYC)."]}